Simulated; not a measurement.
{"formula": "InP", "crystal": "InP", "space_group": "F-43m", "property": "how much a point defect lowers the lattice thermal conductivity", "of": {"defect": "Gd on In's site", "site": "4a (0, 0, 0)", "charge": 0, "unpaired_electrons": 0, "guest's_distance_from_that_site_in_r²SCAN_Å": 0.01, "masses_amu": {"Gd": 157.2, "In": 114.8}, "1e20_per_cm3_as_percent_of_the_atoms": 0.26}, "series": ["Defects on In's site in InP, at a charge of 0, as scatterers of heat", "Gd on In's site in InP, at each charge, as a scatterer of heat", "Gd on In's site in different crystals, at a charge of 0, as a scatterer of heat"], "method": {"programs": "VASP 6.6.1 for the forces, phono3py 4.13 for three-phonon scattering and the Boltzmann equation, FourPhonon 1.3 for four-phonon scattering, and our own scripts for the sum over the three lowest branches, isotope scattering (by Tamura's formula), relaxations, force constants and T-matrix", "steps": ["The defect's spin and starting structure were taken from a separate search of ours in VASP, among several structures. By that search's energies in r²SCAN+rVV10, set against HSE06's band edges, this is its stable charge for Fermi levels from 0 to 1.42 eV above the valence-band top, in a gap of 1.42 eV.", "It was relaxed in r²SCAN in supercells of 64 and 216 sites, and from r²SCAN's structure in HSE06 and in PBEsol in 64, each at that method's own lattice constants. Since one k-point can distort a defect in the small supercell, r²SCAN relaxed it there with 4 symmetric ones, and the force that one alone then leaves was taken out of the other two methods' relaxations. Its distances and stretching constants are given for the large supercell in r²SCAN, and for the small one in the other two.", "In each of those, force constants were calculated for the guest and its first neighbours, and for any far-moved or spin-bearing atoms and their neighbours, by moves of ±0.02 Å, with symmetry used for equivalent atoms. In r²SCAN's small supercell that was done for the nearest 17 atoms, out to about the second neighbours, and every method takes the outer ones' part from there. HSE06 and PBEsol take the change from the small supercell to the large one from r²SCAN. Further out, to about 12 Å, the change in the force constants comes from the defect's strain and the pure crystal's third-order constants.", "Each phonon's rate of scattering is the T-matrix's, which holds to all orders for one defect in an endless crystal (after Mingo and others, 2010). It's averaged over the defect's orientations, multiplied by the concentration, and added to the phonon's other rates. A rate that is given for a frequency is a weighted mean over the phonons within about 12% of it, each scaled to it as the fourth power (or within about 20% and as the square, for the pure crystal's). So near a sharp resonance it can be far from the rate at that very frequency. Mass and bonds interfere, so their separate parts don't add up to the whole. A resonance here is a frequency at which one scattering channel's phase shift rises through an odd multiple of π/2, where that channel scatters as strongly as it can. It may be sharp or very broad, and is counted only if the shift goes on by at least 0.1π before it falls back. The shifts are found with the crystal's spectrum smoothed over about 0.2% of its highest frequency, so a resonance that needs a sharper feature of that spectrum, such as a flat band's edge, isn't counted. In 200 tests on coarser grids of frequencies and wavevectors, 96% gave the same result within 3%. In the others the lowest resonance moved by up to 60%, or was found on only one grid.", "The pure crystal was relaxed in each method, at 0 K and with no thermal expansion. HSE06's was relaxed in r²SCAN with the hybrid's change in the forces and stress added, as found in a supercell of 64 atoms.", "Its harmonic force constants come from moving each atom by ±0.02 Å, in r²SCAN in a supercell of 216 atoms. HSE06's and PBEsol's are those, plus the method's own difference from r²SCAN in 64 atoms. Each supercell has one k-point, away from Γ, and a cutoff of 420 eV. The host's In has its d shell in the PAW core. The dipoles' long-range part has VASP's Born charges in PBEsol, and the electronic permittivity in r²SCAN from our DFT code. It's multiplied by 1.01 in HSE06 and 0.87 in PBEsol, as fitted to their distant force constants.", "Its third- and fourth-order constants were fitted to the forces in small, randomly shaken supercells, in r²SCAN and in PBEsol. HSE06 has no fit of its own. It takes r²SCAN's, with the third order multiplied by 1.04, the ratio of the two methods' cubic forces in one shaken supercell.", "The conductivity is the lattice's alone, with three-phonon, four-phonon and natural isotope scattering, and is a mean over directions unless one is named. Relaxation times were summed over a mesh of 29,791 wavevectors, except in the three lowest branches, which our own script summed over 6,000 distinct ones that crowd towards Γ. There the three- and four-phonon rates are interpolated, with the three-phonon ones near Γ calculated on meshes two and four times as fine. For longer waves than were calculated, both are taken to fall as the square of the frequency. What the full solution of the Boltzmann equation adds to the relaxation times' result was taken from a mesh of 9,261 wavevectors, and the tunnelling between branches was added."], "known_error": "This method missed our pass mark against measurements at 300 K. For 11 impurities that give few free carriers, r²SCAN's added thermal resistivity is typically off by a factor of 1.6, either way, where the mark was 1.5. The worst three are off by 2.5 to 3, and the conductivity itself typically by 22%. Of 21 pairs of their samples that differ clearly, 15 are in the right order. A twelfth impurity gave no result. The change in the force constants is cut off beyond the nearest atoms, in every method alike. Against r²SCAN's own forces for a frozen sound wave, on ten dopants, that put the bonds' part of the scattering off by about 10% in the middle of the acoustic band, and by a typical factor of 1.5 (2.7 at worst) at the lowest frequencies tested, either way. Against published calculations of 12 defects, r²SCAN's added resistivity is within 40% for nine. For three shallow dopants it's about two to four times smaller than theirs, which we haven't explained."}, "results": {"r²SCAN": {"mean_conductivity_at_300_K_W_per_m_K": {"pure": 63.4, "1e17 per cm³": 62.9, "1e18 per cm³": 58.7, "1e19 per cm³": 43.3, "1e20 per cm³": 24.4, "1e21 per cm³": 10.7}, "defects_per_cm3_that_lower_it_by": {"a tenth": 1.5e+18, "half": 3.9e+19}, "with_1e20_defects_per_cm3": {"fall_at_300_K_percent": 61, "added_thermal_resistivity_at_300_K_m_K_per_kW": 25, "conductivity_at_300_K_with_part_of_the_scattering_W_per_m_K": {"the change of mass alone": 43.5, "the change of the bonds alone": 26.6}, "other_conductivities_W_per_m_K": {"at 200 K": {"pure": 114, "with_defects": 34.4}, "at 400 K": {"pure": 41.8, "with_defects": 19.0}, "at 600 K": {"pure": 23.1, "with_defects": 13.1}, "with boundaries that limit free paths to 20 nm, at 300 K": {"pure": 5.05, "with_defects": 3.91}, "with boundaries that limit free paths to 100 nm, at 300 K": {"pure": 14.2, "with_defects": 8.42}, "with boundaries that limit free paths to 1000 nm, at 300 K": {"pure": 36.9, "with_defects": 15.3}}, "below_which_half_of_the_heat_is_carried_by_relaxation_times_at_300_K": {"frequency_THz": {"pure": 1.5}, "free_path_nm": {"pure": 620}}, "mean_scattering_rates_of_phonons_at_300_K_per_ns": {"0.5 THz": {"by_the_defects": 0.14, "by_their_mass_alone": 0.0075, "by_their_bonds_alone": 0.12, "in_the_pure_crystal": 1.2}, "1 THz": {"by_the_defects": 4.3, "by_their_mass_alone": 0.2, "by_their_bonds_alone": 3.3, "in_the_pure_crystal": 5.0}, "1.5 THz": {"by_the_defects": 96, "by_their_mass_alone": 3.7, "by_their_bonds_alone": 51, "in_the_pure_crystal": 5.9}, "2 THz": {"by_the_defects": 49, "by_their_mass_alone": 12, "by_their_bonds_alone": 43, "in_the_pure_crystal": 20}}}, "lowest_resonance": "none up to 3.2 THz, below which over 90% of the pure crystal's heat is carried", "the_guest's_neighbours": [{"to": "4 P", "distance_Å": 2.71, "stretching_constant_eV_per_Å2": 6.4}], "In's_neighbours_in_the_pure_crystal": [{"to": "4 P", "distance_Å": 2.58, "stretching_constant_eV_per_Å2": 5.6}], "principal_stiffnesses_against_moving_that_atom_alone_eV_per_Å2": {"Gd": [10.0, 10.0, 10.0], "In in the pure crystal": [9.1, 9.1, 9.1]}}, "HSE06": {"mean_conductivity_at_300_K_W_per_m_K": {"pure": 70.2, "1e17 per cm³": 69.5, "1e18 per cm³": 64.6, "1e19 per cm³": 47.2, "1e20 per cm³": 26.7, "1e21 per cm³": 11.5}, "defects_per_cm3_that_lower_it_by": {"a tenth": 1.3e+18, "half": 3.7e+19}, "with_1e20_defects_per_cm3": {"fall_at_300_K_percent": 62, "added_thermal_resistivity_at_300_K_m_K_per_kW": 23, "conductivity_at_300_K_with_part_of_the_scattering_W_per_m_K": {"the change of mass alone": 48.0, "the change of the bonds alone": 29.2}, "other_conductivities_W_per_m_K": {"at 200 K": {"pure": 124, "with_defects": 37.6}, "at 400 K": {"pure": 46.4, "with_defects": 20.8}, "at 600 K": {"pure": 26.5, "with_defects": 14.3}, "with boundaries that limit free paths to 20 nm, at 300 K": {"pure": 5.17, "with_defects": 3.98}, "with boundaries that limit free paths to 100 nm, at 300 K": {"pure": 14.8, "with_defects": 8.78}, "with boundaries that limit free paths to 1000 nm, at 300 K": {"pure": 39.8, "with_defects": 16.5}}, "below_which_half_of_the_heat_is_carried_by_relaxation_times_at_300_K": {"frequency_THz": {"pure": 1.6}, "free_path_nm": {"pure": 690}}, "mean_scattering_rates_of_phonons_at_300_K_per_ns": {"0.5 THz": {"by_the_defects": 0.12, "by_their_mass_alone": 0.0066, "by_their_bonds_alone": 0.11, "in_the_pure_crystal": 1.1}, "1 THz": {"by_the_defects": 3.4, "by_their_mass_alone": 0.17, "by_their_bonds_alone": 2.7, "in_the_pure_crystal": 4.9}, "1.5 THz": {"by_the_defects": 89, "by_their_mass_alone": 2.6, "by_their_bonds_alone": 41, "in_the_pure_crystal": 4.6}, "2 THz": {"by_the_defects": 57, "by_their_mass_alone": 13, "by_their_bonds_alone": 51, "in_the_pure_crystal": 17}}}, "lowest_resonance": "none up to 3.5 THz, below which over 90% of the pure crystal's heat is carried", "the_guest's_neighbours": [{"to": "4 P", "distance_Å": 2.69, "stretching_constant_eV_per_Å2": 6.5}], "In's_neighbours_in_the_pure_crystal": [{"to": "4 P", "distance_Å": 2.56, "stretching_constant_eV_per_Å2": 5.8}], "principal_stiffnesses_against_moving_that_atom_alone_eV_per_Å2": {"Gd": [10.1, 10.1, 10.1], "In in the pure crystal": [9.4, 9.4, 9.4]}}, "PBEsol": {"mean_conductivity_at_300_K_W_per_m_K": {"pure": 52.4, "1e17 per cm³": 52.0, "1e18 per cm³": 48.4, "1e19 per cm³": 35.7, "1e20 per cm³": 20.2, "1e21 per cm³": 9.12}, "defects_per_cm3_that_lower_it_by": {"a tenth": 1.4e+18, "half": 3.9e+19}, "with_1e20_defects_per_cm3": {"fall_at_300_K_percent": 62, "added_thermal_resistivity_at_300_K_m_K_per_kW": 30, "conductivity_at_300_K_with_part_of_the_scattering_W_per_m_K": {"the change of mass alone": 37.3, "the change of the bonds alone": 21.6}, "other_conductivities_W_per_m_K": {"at 200 K": {"pure": 97.6, "with_defects": 28.6}, "at 400 K": {"pure": 34.2, "with_defects": 15.7}, "at 600 K": {"pure": 18.5, "with_defects": 10.6}, "with boundaries that limit free paths to 20 nm, at 300 K": {"pure": 4.65, "with_defects": 3.53}, "with boundaries that limit free paths to 100 nm, at 300 K": {"pure": 12.4, "with_defects": 7.13}, "with boundaries that limit free paths to 1000 nm, at 300 K": {"pure": 30.6, "with_defects": 12.3}}, "below_which_half_of_the_heat_is_carried_by_relaxation_times_at_300_K": {"frequency_THz": {"pure": 1.4}, "free_path_nm": {"pure": 630}}, "mean_scattering_rates_of_phonons_at_300_K_per_ns": {"0.5 THz": {"by_the_defects": 0.21, "by_their_mass_alone": 0.0088, "by_their_bonds_alone": 0.2, "in_the_pure_crystal": 1.5}, "1 THz": {"by_the_defects": 8.2, "by_their_mass_alone": 0.26, "by_their_bonds_alone": 6.4, "in_the_pure_crystal": 4.5}, "1.5 THz": {"by_the_defects": 110, "by_their_mass_alone": 6.2, "by_their_bonds_alone": 81, "in_the_pure_crystal": 9.6}, "2 THz": {"by_the_defects": 42, "by_their_mass_alone": 8.9, "by_their_bonds_alone": 38, "in_the_pure_crystal": 27}}}, "lowest_resonance": "none up to 2.9 THz, below which over 90% of the pure crystal's heat is carried", "the_guest's_neighbours": [{"to": "4 P", "distance_Å": 2.69, "stretching_constant_eV_per_Å2": 6.5}], "In's_neighbours_in_the_pure_crystal": [{"to": "4 P", "distance_Å": 2.57, "stretching_constant_eV_per_Å2": 5.6}], "principal_stiffnesses_against_moving_that_atom_alone_eV_per_Å2": {"Gd": [9.8, 9.8, 9.8], "In in the pure crystal": [8.9, 8.9, 8.9]}}}, "agreement": "At 300 K, 1e20 of these defects per cm³ lower the mean conductivity by 61% in r²SCAN, 62% in HSE06 and 62% in PBEsol. So the methods roughly agree on the added resistivity, whose largest value is 1.32 times the smallest. Beside that of the In that it replaces, the guest's mean stiffness is 10% higher in r²SCAN, 8% higher in HSE06 and 10% higher in PBEsol. In every method the change of the bonds alone scatters more than that of mass. None of them has a resonance in the range that was searched.", "structure": {"host": {"cell_in_Å": {"r²SCAN": {"a": 5.947}, "HSE06": {"a": 5.922}, "PBEsol": {"a": 5.932}}, "sites_in_r²SCAN": [["In", "4a", 0.0, 0.0, 0.0], ["P", "4c", 0.25, 0.25, 0.25]], "starting_structure": "a measured one from the Crystallography Open Database"}, "the_guest's_place_in_r²SCAN_as_fractions_of_the_cell": [0.001, 0.001, 0.999], "nearby_atoms_in_r²SCAN_in_Å_from_the_guest_with_x_along_a_and_y_in_the_plane_of_a_and_b": [["Gd", 0.0, 0.0, 0.0], ["P", 1.56, 1.56, 1.57], ["P", -1.56, -1.56, 1.56], ["P", -1.57, 1.56, -1.56], ["P", 1.56, -1.57, -1.56], ["In", 3.0, 3.0, 0.02], ["In", -0.02, 3.0, -3.0], ["In", 3.0, -0.02, -3.0], ["In", -3.01, 0.0, -3.0], ["In", 3.0, 0.0, 3.01], ["In", 3.0, -3.01, 0.0], ["In", 0.0, -3.01, -3.0], ["In", -3.01, 3.0, 0.0], ["In", 0.0, 3.0, 3.01], ["In", -3.01, -3.01, 0.01], ["In", -0.01, -3.01, 3.01], ["In", -3.01, -0.01, 3.01]]}, "notes": {"on all the methods": ["These values are for this defect alone, spread at random, with no clusters or precipitates. The higher concentrations may be far more than the crystal can dissolve.", "The 4f electrons of Gd are held in the core, as many as Gd³⁺ has.", "Spin–orbit coupling is left out.", "In r²SCAN, the added resistivity at 1e20 per cm³ changes by 1.9% without the finest mesh of wavevectors, by relaxation times, and by 0.86% if the second neighbours' own force constants come from the strain alone.", "The pure crystal's own force constants and scattering rates were calculated once beforehand, in 161 core-hours, which the runs below leave out."], "on PBEsol": ["Left free, it lost some of the symmetry of r²SCAN's structure in the small supercell, but gained under 1 meV by that. The single k-point lacks that symmetry too and is the likely cause, so it was relaxed again with the symmetry held, and that is the structure used."]}, "run_times": ["r²SCAN relaxation in VASP, 2 runs (64 to 216 atoms): 392 to 870 s each on 32 vCPUs (AMD EPYC, Intel Xeon).", "r²SCAN relaxation in VASP (64 atoms): 44 s on 16 vCPUs (AMD EPYC).", "r²SCAN force constants in VASP (64 atoms): 590 s on 16 vCPUs (AMD EPYC).", "the change in the force constants, and the supercell's stability, 4 runs: 1 to 2 s each on 4 vCPUs (AMD EPYC, Intel Xeon).", "r²SCAN force constants in VASP, 2 runs (216 atoms): 1,012 to 1,267 s each on 32 vCPUs (AMD EPYC, Intel Xeon).", "the T-matrix, and the Boltzmann equation in phono3py, 3 runs: 258 to 475 s each on 16 vCPUs (AMD EPYC, Intel Xeon).", "the scattering's phase shifts, for any resonances, 3 runs: 99 to 137 s each on 16 vCPUs (AMD EPYC).", "HSE06 relaxation in VASP (64 atoms): 296 s on 16 vCPUs (AMD EPYC).", "HSE06 force constants in VASP (64 atoms): 1,601 s on 16 vCPUs (Intel Xeon).", "PBEsol relaxation in VASP, 3 runs (64 atoms): 73 to 281 s each on 16 vCPUs (AMD EPYC, Intel Xeon).", "PBEsol force constants in VASP (64 atoms): 217 s on 16 vCPUs (AMD EPYC)."]}